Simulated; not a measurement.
{"material": "A free film of monoclinic (P2₁/c) HfO2 with (001) faces, 4 layers of cations thick, at its crystal's own lattice, with 2 × (H2O taken up) on each face of the cell", "series": ["A free film of monoclinic (P2₁/c) HfO2 with (001) faces, 4 layers of cations thick, at its crystal's own lattice, with both faces ended alike. What changes is the ending.", "A free film of monoclinic (P2₁/c) HfO2 with (001) faces, at its crystal's own lattice, with 2 × (H2O taken up) on each face of the cell. What changes is the thickness.", "A free film of a compound in the phase monoclinic (P2₁/c) with (001) faces, 4 layers of cations thick, at its crystal's own lattice, with 2 × (H2O taken up) on each face of the cell. What changes is the compound.", "A free film of HfO2 with faces that come from the fluorite cube's {100}, 4 layers of cations thick, at its crystal's own lattice, with 2 × (H2O taken up) on each face of the cell. What changes is the phase and its face."], "method": "Plane-wave PAW DFT in VASP 6.6.1, with static nuclei and a 600 eV cutoff, on a neutral periodic film of Hf8O20H8 with 14 Å of vacuum and a dipole correction. It was cut from the crystal's r²SCAN+rVV10 structure (indexed on a cell of 5.087, 5.183 and 5.249 Å at 90.0°, 99.3° and 90.0°), with a face of 5.087 × 5.183 Å at 90.0°. Energies are on a 2×2 k-mesh that is shifted off Γ. Levels are on a 2×2 one with Γ, which can miss a band's edge, and so are HSE06's energies, as differences from r²SCAN+rVV10's. One-shot HSE06 is HSE06's energy and levels on r²SCAN+rVV10's orbitals, without self-consistency. There is no vibrational energy, substrate or electrode. The learned potential PET-MAD, with an electrostatic term of ours, relaxed 668 arrangements of a face on 1 cut of the crystal, with the inside held, and then 48 whole films. It also relaxed 1 start made from the forms that like films take at another thickness or strain, in a smaller cell or in a like compound. With steps from PET-MAD, r²SCAN+rVV10 relaxed 3 structures, and this is the lowest that keeps the phase. The others ended +0.04 and +0.08 eV from it. No larger cell was searched, and no other phase unless this film or a like one fell into it. Every atom was free, with no symmetry. The other functionals' values are single points on that structure and on its crystal's. By our own marks, a film keeps its phase if at most a twentieth of its middle layers' bonds break, as few are new, and as vectors they lie within 0.42 Å of the crystal's on average. A bond that moves by over 1.2 Å counts as broken.", "known_errors": ["r²SCAN+rVV10's adsorption energies of water, with no vibrations, against 10 heats measured on oxides' powders: 39% off on average (our mark is 25%), and 10 are too large in size; the changes between them are 59% off (mark 50%), and 26 of 33 go the right way. This missed our marks.", "r²SCAN+rVV10's adsorption energies of water and ammonia, with no vibrations, against 6 from thermal desorption off single faces of TiO2 and MgO: 24% off on average (our mark is 25%), and 5 are too large in size; the changes between them are 40% off (mark 50%), and 6 of 6 go the right way. This met our marks.", "r²SCAN+rVV10's surface energies with water, against 7 measured on powders: 62% off on average (our mark is 25%), and 0 are too large in size; the changes between them are 92% off (mark 50%), and 13 of 17 go the right way. This missed our marks.", "The crystals' ionisation energies in HSE06, one-shot or self-consistent, against 9 from photoemission on oxides and GaN: 7% off on average (our mark is 10%), and 3 are too large in size; the changes between them are 71% off (mark 50%), and 24 of 27 go the right way. This missed our marks.", "A search with twice the effort, from another seed, found a lower form, by over 0.02 J/m², in 3 of 34 films with an ending or moved ions that keep their phase. The largest gain was 0.09 J/m², or 8% of their mean surface energy.", "The records give the forms so found, but a film with no such start may have missed as much.", "With hydrogen on the faces, the levels depend on which of several nearly tied arrangements is lowest. In 33 of our first 94 watered films with several forms, those within 0.1 eV of each other differed by over 0.5 eV in the vacuum's step, and by up to 1.9 eV, or 30% of an ionisation energy.", "In PBEsol, Quantum ESPRESSO's energies for each area differ from VASP's by 1.1% on average, in 82 of our bare films.", "On average over the 348 of our bare HfO2 films that had both, one-shot HSE06 differs from self-consistent HSE06 by 0.3% in the energy for each area, +0.05 eV (+0.6%) in the ionisation energy and +0.13 eV (+2.5%) in the gap.", "Another code, our DFT code, with its own PAW files, puts the polar, antipolar and tetragonal crystals' r²SCAN+rVV10 energies over the monoclinic's within 2.1 meV per cation of VASP's, and within 3.5%."], "thickness_at_the_crystal's_density_nm": 1.04, "r²SCAN+rVV10_phase": "Of the 42 bonds that its middle has as cut, it has broken 0, and it has made 0 new. As vectors they lie 0.06 Å from the crystal's. The coordination there is 6.7. So it keeps its phase.", "energies": {"about": "The film's energy over that of its crystal and the gases, for the area of its two faces, so it's their mean. The cell takes up 4 H2O, as free molecules at 0 K.", "surface_energy_J_per_m2": {"r²SCAN+rVV10": -0.037, "r²SCAN": -0.083, "PBEsol": -0.141, "LDA": -0.404, "one-shot HSE06": 0.038, "HSE06": 0.032}, "the_compound's_usual_phase": "monoclinic (P2₁/c)", "the_film's_energy_over_that_phase's_crystal_and_the_gases_meV_per_cation": {"r²SCAN+rVV10": -15.2, "r²SCAN": -34.3, "PBEsol": -58.0, "LDA": -166.2, "one-shot HSE06": 15.5, "HSE06": 13.2}, "coverage": "7.59 × (H2O taken up) per nm²", "energy_of_the_change_from_the_bare_film_eV": {"for": "each (H2O taken up)", "r²SCAN+rVV10": -1.677, "r²SCAN": -1.501, "PBEsol": -1.495, "LDA": -1.949, "one-shot HSE06": -1.278, "HSE06": -1.279, "methods_agree_on_the_sign": "yes"}}, "r²SCAN+rVV10_stress": {"about": "The film's stress beyond its crystal's, as the mean of its two faces. It's positive where a face would shrink, and x is along the cell's first axis.", "surface_stress_N_per_m": {"xx": 0.16, "yy": 1.43, "xy": 0.61}}, "levels_eV": {"the_top's_vacuum_over_the_bottom's": {"r²SCAN+rVV10": -0.01, "r²SCAN": -0.01, "PBEsol": -0.01, "LDA": -0.01, "HSE06": -0.01}, "about_the_edges": "Against the vacuum beside each face. The film's own edges are its last filled and first empty levels, wherever in the film they lie. The crystal's edges are those of the bulk, placed by the mean potential at the middle layers' cations, so they leave out surface states and confinement.", "the_film's_own_edges": {"r²SCAN+rVV10": {"top": {"ionisation_energy": 6.41, "electron_affinity": 1.66}, "bottom": {"ionisation_energy": 6.41, "electron_affinity": 1.67}, "gap": 4.74}, "one-shot HSE06": {"top": {"ionisation_energy": 7.16, "electron_affinity": 1.19}, "bottom": {"ionisation_energy": 7.17, "electron_affinity": 1.2}, "gap": 5.97}, "HSE06": {"top": {"ionisation_energy": 7.13, "electron_affinity": 1.26}, "bottom": {"ionisation_energy": 7.14, "electron_affinity": 1.26}, "gap": 5.87}}, "the_crystal's_edges": {"r²SCAN+rVV10": {"top": {"ionisation_energy": 6.28, "electron_affinity": 1.72}, "bottom": {"ionisation_energy": 6.28, "electron_affinity": 1.73}, "gap": 4.55}, "one-shot HSE06": {"top": {"ionisation_energy": 7.01, "electron_affinity": 1.26}, "bottom": {"ionisation_energy": 7.02, "electron_affinity": 1.26}, "gap": 5.76}, "HSE06": {"top": {"ionisation_energy": 6.99, "electron_affinity": 1.33}, "bottom": {"ionisation_energy": 6.99, "electron_affinity": 1.34}, "gap": 5.66}}, "change_in_the_crystal's_ionisation_energy_from_the_bare_film_as_the_faces'_mean": {"r²SCAN+rVV10": -1.52, "one-shot HSE06": -1.52, "HSE06": -1.53, "methods_agree_on_the_sign": "yes"}}, "r²SCAN+rVV10_structure": {"about": "Coordinations are Hoppe's effective ones, with their weighted bond lengths. An anion's charge is Bader's, with its hydrogens'. A face's anions are those down to 1.2 Å under its outer layer of cations.", "space_group_within_0.05_A": "P-1", "its_cut_leaves_two_like_faces": true, "the_crystal": {"coordination": 6.8, "bond_A": 2.125, "bader_charge_e": 2.65, "anions": ["4 O on 3 cations at 2.08 Å, -1.30 e", "4 O on 4 cations at 2.19 Å, -1.35 e"]}, "layers_of_cations_from_the_top": {"coordination": [6.7, 6.7, 6.7, 6.7], "bond_A": [2.131, 2.123, 2.123, 2.131], "bader_charge_e": [2.65, 2.65, 2.65, 2.65]}, "spacings_between_them_A": [2.619, 2.595, 2.619], "their_changes_from_the_crystal's_percent": [1.1, 0.2, 1.1], "each_face's_anions_and_any_foreign_ones_inside": {"top": ["1 O on 2 cations at 2.04 Å, -1.28 e", "1 O on 3 cations at 2.09 Å, -1.30 e", "1 O on 4 cations at 2.20 Å, -1.34 e", "2 OH on 2 cations at 2.17 Å, -0.70 e", "1 OH2 on 1 cation at 2.33 Å, +0.02 e"], "bottom": ["1 O on 2 cations at 2.04 Å, -1.28 e", "1 O on 3 cations at 2.09 Å, -1.30 e", "1 O on 4 cations at 2.20 Å, -1.34 e", "2 OH on 2 cations at 2.17 Å, -0.70 e", "1 OH2 on 1 cation at 2.33 Å, +0.02 e"]}, "cell_A": [[5.087, 0.0, 0.0], [0.0, 5.183, 0.0], [0.0, 0.0, 26.2]], "fractional_positions": {"O": "0.8952 0.7766 0.7325; 0.5825 0.2821 0.6999; 0.4168 0.7728 0.6890; 0.0949 0.1582 0.6690; 0.9720 0.6586 0.6321; 0.6267 0.2380 0.6038; 0.5298 0.7555 0.5936; 0.1796 0.3410 0.5681; 0.0638 0.8391 0.5317; 0.7119 0.2601 0.5045; 0.6136 0.7441 0.4955; 0.2616 0.1651 0.4683; 0.1460 0.6632 0.4319; 0.7956 0.2485 0.4064; 0.6988 0.7660 0.3961; 0.3533 0.3452 0.3679; 0.2306 0.8456 0.3309; 0.9086 0.2311 0.3110; 0.7431 0.7218 0.3001; 0.4301 0.2276 0.2675", "H": "0.4968 0.2393 0.7315; 0.8154 0.6057 0.7303; 0.0853 0.7535 0.7284; 0.2191 0.0172 0.6790; 0.1064 0.9866 0.3210; 0.2400 0.2506 0.2716; 0.5098 0.3986 0.2697; 0.8288 0.7645 0.2685", "Hf": "0.7313 0.9533 0.6572; 0.3244 0.4718 0.6417; 0.8396 0.5410 0.5579; 0.4044 0.0454 0.5412; 0.9211 0.9587 0.4588; 0.4859 0.4631 0.4421; 0.0010 0.5322 0.3583; 0.5941 0.0506 0.3428"}}, "run_times": ["a crystal's r²SCAN+rVV10 relaxation in VASP, with steps from PET-MAD (12 atoms): 473 s on 16 vCPUs (AMD EPYC).", "a search of the faces with the learned potential PET-MAD, 5 runs (24 to 36 atoms): 117 to 473 s each on 16 vCPUs (AMD EPYC).", "a film's r²SCAN+rVV10 relaxation in VASP, with steps from PET-MAD, 4 runs (24 to 36 atoms): 271 to 521 s each on 16 vCPUs (AMD EPYC, Intel Xeon).", "relaxations with the learned potential PET-MAD, 3 runs (24 to 36 atoms): 25 to 28 s each on 8 vCPUs (AMD EPYC, Intel Xeon).", "a film's single points in VASP, in r²SCAN+rVV10, r²SCAN, PBEsol and the LDA, with Bader's charges by critic2, 2 runs (24 to 36 atoms): 304 to 357 s each on 16 vCPUs (AMD EPYC, Intel Xeon).", "a film's one-shot HSE06 single point in VASP, after one in r²SCAN+rVV10, 2 runs (24 to 36 atoms): 193 to 302 s each on 16 vCPUs (Intel Xeon).", "a film's HSE06 single point in VASP, after one in r²SCAN+rVV10, 2 runs (24 to 36 atoms): 703 to 1,341 s each on 16 vCPUs (Intel Xeon).", "a crystal's single points in VASP, in r²SCAN+rVV10, r²SCAN, PBEsol and the LDA, with Bader's charges by critic2 (12 atoms): 188 s on 8 vCPUs (AMD EPYC).", "a crystal's one-shot HSE06 single point in VASP, after one in r²SCAN+rVV10, 2 runs (12 atoms): 135 to 137 s each on 8 vCPUs (AMD EPYC).", "a crystal's HSE06 single point in VASP, after one in r²SCAN+rVV10 (12 atoms): 495 s on 16 vCPUs (AMD EPYC).", "a crystal's single points in VASP, in r²SCAN+rVV10, r²SCAN, PBEsol and the LDA, with Bader's charges by critic2 (12 atoms): 176 s on 16 vCPUs (AMD EPYC).", "a crystal's HSE06 single point in VASP, after one in r²SCAN+rVV10 (12 atoms): 583 s on 32 vCPUs (AMD EPYC).", "a molecule's r²SCAN+rVV10 relaxation in VASP, and its single points in the other functionals (3 atoms): 457 s on 16 vCPUs (AMD EPYC)."]}